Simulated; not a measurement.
{"formula": "C16H16CaO5S", "space_group": "Cmc2_1", "property": "band gap", "method": {"name": "HSE06, without phonons or spin–orbit coupling, but for the values that name the coupling", "program": "dft", "known_error": "In our tests on crystals other than halides to which it gave 4 to 6 eV, HSE06 missed 14 measured band gaps by 0.4 eV on average, nearly always too narrow, and 28 edges of absorption by as much, either way."}, "notes": ["HSE06's band edges were sought on its k-mesh, at points where the ground state's bands lie at or near their edges, and where its own levels pointed to a narrower gap. So a place that symmetry doesn't fix is usually taken from those bands, and is only rough.", "Coordinates of k are in the reciprocal axes of the conventional cell."], "structure": {"cell": {"a": 24.606, "b": 9.43, "c": 6.84}, "sites": [["Ca", "4a", 0, 0.0609, 0.0113], ["H", "8b", 0.0519, 0.3948, 0.1508], ["H", "8b", 0.0518, 0.4733, 0.8431], ["H", "8b", 0.0924, 0.3693, 0.3632], ["H", "8b", 0.1322, 0.0269, 0.4807], ["H", "8b", 0.1431, 0.4119, 0.8071], ["H", "8b", 0.2087, 0.1048, 0.2698], ["H", "8b", 0.2173, 0.4956, 0.5893], ["H", "8b", 0.2515, 0.3387, 0.3249], ["C", "8b", 0.0546, 0.414, 0.3074], ["C", "8b", 0.0848, 0.1688, 0.7734], ["C", "8b", 0.1328, 0.215, 0.6554], ["C", "8b", 0.1517, 0.1282, 0.5047], ["C", "8b", 0.1574, 0.3462, 0.688], ["C", "8b", 0.1944, 0.1724, 0.387], ["C", "8b", 0.1993, 0.3918, 0.5671], ["C", "8b", 0.2181, 0.3046, 0.4173], ["O", "4a", 0, 0.1739, 0.3393], ["O", "8b", 0.0599, 0.0575, 0.7189], ["O", "8b", 0.0703, 0.2383, 0.9211], ["S", "4a", 0, 0.3225, 0.4248]], "relaxed_in": "r²SCAN+rVV10", "starting_structure": "a measured one from the Crystallography Open Database"}, "values": {"band_gap_eV": 4.96, "gap_type": "indirect", "valence_top_at": "zone-boundary point k = (0.5, 0.5, 0)", "conduction_bottom_at": "Γ", "least_direct_gap_eV": 5.01, "least_direct_gap_at": "near k = (0, 0.42, 0)", "band_gap_with_spin_orbit_eV": 4.96}, "ground_state": {"method": "r²SCAN+rVV10", "program": "dft", "energy_above_hull_meV_per_atom": 155, "band_gap_eV": 3.91, "magnetic_order": "none"}, "notes_on_the_results": {"notes": ["Spin–orbit coupling doesn't change the gap in r²SCAN on this structure, and so is taken not to change HSE06's.", "The remaining notes are on the crystal's structure and ground state.", "Its volume ends 6% smaller than in the measured structure from which it began. The calculation leaves out thermal and zero-point expansion."]}, "run_times": {"this_property": ["HSE06 single point with band energies (78 atoms, 9 k-points, bands at 6 k-points): 62 s on 32 vCPUs (AMD EPYC).", "r²SCAN single point, 2 runs (78 atoms): 12 s (12 k-points) and 25 s (48 k-points) on 16 vCPUs (AMD EPYC).", "r²SCAN single point with band energies, 2 runs (78 atoms, 12 k-points): 19 s (bands at 18 k-points) and 52 s (bands at 43 k-points) on 16 vCPUs (AMD EPYC).", "r²SCAN+SOC single point with band energies (78 atoms, 12 k-points, with a search for the band edges over many further k-points): 1.8 min on 16 vCPUs (AMD EPYC).", "Together these used 91 vCPU-minutes.", "Of these, the runs added for a study of the band edges with spin–orbit coupling (methods run: r²SCAN, r²SCAN+SOC) used 58 vCPU-minutes.", "A calculation may also rest on runs that weren't added for it."]}}